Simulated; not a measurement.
{"material": "amorphous SiO₂/largely crystalline HfO₂ with an oxide layer of Be, at 10.9×10¹⁴ cations/cm²", "family": "thinner and thicker dipole layers between amorphous silica and largely crystalline hafnia", "design": {"dopant": "Be", "codopant": null, "share": 50, "cations": 12}, "added_cations_1e14_per_cm2": {"Be": 10.88}, "method": "Learned potentials made this structure. NEP89 quenched the two films, and PET-MAD relaxed them, and then, with every mass set to 25 u, melted the middle of the stack at 5000 K, held it at 3200 K for 4.5 ps, cooled it to 1400 K in 9 ps and then to 100 K, and relaxed it. r²SCAN at 500 eV (PAW, Γ point, dipole correction) then relaxed it for up to 12 steps, towards 0.12 eV/Å. Atoms tagged 0 stayed where the potentials put them, and those tagged 2 moved as one body. The undoped stacks' and crystalline oxides' values were calculated beforehand in the DFT code, with the same PAW files. A threshold shift is the vacuum step of a blank, which is the same stack with a layer of HfO₂, less this stack's. The blank's layer has as many cations as this one. What HSE06 adds to the blank is taken from a blank with eight. No cell was tested for whether bonds still join the silica to the hafnia.", "check_against_measurements": "At this dose the method failed its check. With La, Al and Y, mean shifts from the blank were 0.37 V off, where predicting no shift gives 0.29, though the three came out in the measured order. From the stack with no layer, which wasn't the check's zero, they were 0.20 V off. The measured values were interpolated or scaled from other doses, and the other elements and quantities are unchecked at this one. No measured shift was compared for Be.", "limits": "There is no silicon channel, gate metal or fixed charge, and the layer was put at the interface by hand. The potentials have no explicit long-range electrostatics. PET-MAD's energies favour large dipoles more than r²SCAN's do, so it probably exaggerates differences between layers. The slab's free faces can set its gap. The melt's height is fixed by an assumed volume for each oxide, which the added thickness mostly repeats.", "note": "This is one small glass. Its step scatters from glass to glass by 0.6 to 1.2 V, depending on the layer, so only the mean of many is a prediction. A state's shares are as the DFT code divides it among the atoms, and another division would give other shares.", "zero_of_the_shifts": "The blank only adds HfO₂ to HfO₂, which should shift nothing, yet its vacuum step lies 0.41 ± 0.05 V from that of the stack with no layer, for an unknown cause. So the zero of these shifts is unsure by about that much, and those from the blank were mostly more negative than the measured ones. This layer's mean shift is negative from the blank and positive from the stack with no layer, so the calculation doesn't show which way it moves a threshold.", "threshold_shift_of_all_cells_V": {"mean": -0.054, "standard_error": 0.084, "cells": 128, "mean_from_the_stack_with_no_layer": 0.356}, "r2SCAN": {"vacuum_step_hafnia_less_silica_eV": -3.321, "slab_gap_eV": 2.569, "highest_filled_state_shares": {"Si": 0.03, "O": 0.95, "Hf": 0.0, "Be": 0.02}, "lowest_empty_state_shares": {"Si": 0.0, "O": 0.44, "Hf": 0.56, "Be": 0.0}, "threshold_shift_V": 1.524, "largest_force_left_eV_per_angstrom": 0.081, "dopants": {"Be": {"effective_coordination_number": 3.4, "oxygen_bond_angstrom": 1.593, "share_of_its_oxygens_on_Si": 0.65, "share_of_its_oxygens_on_Hf": 0.48}}, "Si_O_Si_bridges": 37, "oxygens_on_one_Si": 22, "O_O_bonds": 0}, "structure_from_the_learned_potentials": {"cell_angstrom": [10.5, 10.5, 29.0], "elements": "Si O Si O O O O Si Si Si O Si Si O O O O O Si O O O Si Si O O Si O O Si Si O Si O O O O O Si O O Si O O O O O Si Si O O O O Si Si O O O O O O Si Si O O O O Si O Si O O O Hf Hf O Hf Hf O Hf Hf O O O O O O O O O Hf Hf Hf O O O O O O O Hf Hf Hf Hf O O O O Hf O O O Hf O O Hf O O O O O Hf O O O O O Hf O O O O Hf O Hf Hf Hf Hf O O O O O Hf O O Be O O O Be Be Be O O O O Be O O Be Be Be Be Be O Be Be", "tags": "111110010000110110011101010101100001001110000101001011000001110010111011222111211211211111222111121211121212111112122212112122121112111112111221111111111111111111111111", "positions_angstrom": [[7.423, 7.233, 10.101], [0.816, 1.106, 12.449], [0.887, 4.231, 14.67], [5.56, 2.336, 10.741], [7.155, 0.467, 10.028], [4.228, 0.771, 6.346], [3.615, 0.023, 8.701], [0.565, 5.28, 10.016], [8.544, 1.323, 6.462], [1.654, 8.799, 6.967], [7.317, 7.693, 6.444], [6.32, 3.353, 6.499], [8.422, 3.962, 11.227], [7.428, 3.894, 9.951], [10.498, 6.438, 8.888], [6.622, 6.413, 11.311], [9.726, 4.932, 10.932], [3.289, 8.769, 6.798], [4.272, 9.977, 7.316], [6.333, 8.57, 10.395], [3.333, 2.214, 12.236], [6.914, 9.873, 14.96], [1.027, 1.058, 6.178], [5.916, 3.372, 9.544], [3.034, 5.487, 8.363], [7.49, 4.342, 12.606], [7.544, 6.204, 7.086], [8.838, 7.751, 10.556], [8.376, 9.32, 8.327], [8.434, 4.542, 15.456], [0.122, 9.724, 15.23], [3.107, 3.1, 7.473], [0.102, 6.146, 7.308], [7.594, 2.522, 5.914], [7.888, 10.376, 6.047], [0.634, 8.916, 11.688], [9.104, 5.886, 6.779], [1.35, 9.315, 8.508], [4.832, 1.814, 12.064], [9.706, 10.352, 10.238], [2.026, 5.662, 10.712], [2.081, 4.222, 8.008], [1.308, 1.248, 7.783], [0.946, 4.78, 7.0], [2.177, 1.953, 5.4], [4.769, 8.153, 12.521], [8.712, 1.345, 8.107], [6.66, 9.997, 11.209], [7.343, 9.203, 7.047], [6.665, 4.953, 6.506], [7.894, 1.708, 14.102], [1.139, 9.95, 5.92], [5.161, 0.118, 11.804], [3.53, 5.668, 9.886], [8.544, 0.18, 9.231], [5.803, 9.532, 7.438], [6.145, 2.661, 7.977], [0.892, 7.412, 6.658], [7.179, 6.339, 8.665], [9.018, 2.536, 11.676], [1.094, 3.885, 9.28], [1.44, 10.269, 11.769], [2.012, 0.276, 8.895], [4.918, 3.121, 5.662], [1.996, 1.564, 14.506], [10.025, 1.533, 5.818], [1.946, 0.529, 10.437], [9.548, 7.042, 16.193], [4.733, 4.474, 9.83], [3.613, 2.255, 6.172], [4.214, 7.022, 10.245], [7.635, 9.895, 12.438], [2.134, 9.585, 21.752], [9.14, 7.914, 22.882], [0.4, 5.477, 21.273], [9.669, 4.079, 14.519], [9.149, 2.632, 20.7], [9.817, 2.007, 13.35], [9.149, 4.488, 21.779], [3.859, 4.142, 18.082], [5.72, 7.082, 18.647], [7.39, 6.669, 23.01], [7.498, 6.3, 19.392], [7.363, 1.08, 20.468], [5.638, 1.521, 22.456], [2.034, 7.658, 16.798], [7.271, 1.61, 16.921], [6.796, 8.782, 19.179], [4.115, 2.898, 16.554], [8.935, 7.64, 17.511], [3.881, 0.186, 22.289], [7.382, 0.185, 22.3], [5.637, 7.922, 22.875], [6.329, 7.387, 16.684], [3.897, 3.653, 20.105], [10.392, 0.062, 16.603], [2.32, 0.191, 17.645], [3.892, 9.108, 23.592], [2.791, 10.05, 12.751], [9.14, 1.518, 22.472], [0.389, 10.469, 18.516], [2.492, 1.814, 16.392], [3.396, 9.189, 16.534], [3.9, 5.48, 21.272], [5.788, 4.816, 17.928], [2.139, 1.522, 22.454], [2.005, 2.839, 18.433], [2.129, 7.015, 21.075], [7.27, 3.366, 18.014], [3.851, 1.24, 20.551], [5.778, 2.067, 18.786], [4.632, 8.363, 15.184], [2.18, 2.555, 20.68], [5.65, 4.494, 21.769], [0.406, 3.588, 20.286], [0.379, 0.184, 22.299], [5.63, 7.014, 21.069], [3.89, 6.667, 23.012], [1.791, 5.523, 14.778], [0.386, 9.104, 23.6], [3.952, 0.446, 15.335], [6.879, 0.249, 18.499], [7.379, 9.106, 23.6], [3.927, 6.018, 19.306], [2.149, 4.492, 21.77], [0.39, 6.663, 23.019], [7.375, 3.626, 20.127], [7.405, 5.478, 21.272], [0.466, 1.04, 20.366], [0.12, 5.899, 16.56], [2.324, 5.318, 17.517], [5.639, 9.586, 21.74], [6.029, 1.078, 15.364], [0.563, 8.614, 19.112], [0.327, 4.161, 18.008], [8.757, 8.12, 19.34], [5.579, 2.551, 20.754], [2.136, 7.917, 22.88], [5.586, 10.061, 17.046], [0.487, 5.844, 19.248], [9.275, 2.677, 18.662], [9.143, 7.01, 21.074], [9.134, 9.581, 21.754], [2.17, 7.162, 18.768], [8.858, 10.156, 18.788], [7.027, 3.866, 15.16], [6.01, 8.868, 15.96], [9.683, 10.485, 14.127], [8.326, 6.21, 15.361], [8.798, 4.322, 17.018], [6.761, 5.772, 12.699], [2.017, 2.197, 12.999], [9.866, 8.904, 10.8], [5.614, 2.194, 13.485], [3.93, 8.282, 18.355], [10.046, 8.196, 15.226], [1.751, 9.602, 15.072], [2.659, 0.144, 14.254], [1.004, 3.357, 16.113], [6.152, 6.469, 13.995], [6.992, 3.061, 13.687], [8.032, 10.362, 13.845], [5.076, 7.618, 13.889], [1.703, 6.199, 16.184], [5.276, 7.482, 11.194], [1.019, 3.409, 13.288], [6.741, 6.61, 15.4], [4.145, 9.5, 12.339]]}, "structure_after_r2SCAN": {"cell_angstrom": [10.5, 10.5, 29.0], "elements": "Si O Si O O O O Si Si Si O Si Si O O O O O Si O O O Si Si O O Si O O Si Si O Si O O O O O Si O O Si O O O O O Si Si O O O O Si Si O O O O O O Si Si O O O O Si O Si O O O Hf Hf O Hf Hf O Hf Hf O O O O O O O O O Hf Hf Hf O O O O O O O Hf Hf Hf Hf O O O O Hf O O O Hf O O Hf O O O O O Hf O O O O O Hf O O O O Hf O Hf Hf Hf Hf O O O O O Hf O O Be O O O Be Be Be O O O O Be O O Be Be Be Be Be O Be Be", "tags": "111110010000110110011101010101100001001110000101001011000001110010111011222111211211211111222111121211121212111112122212112122121112111112111221111111111111111111111111", "positions_angstrom": [[7.44, 7.2, 10.087], [0.837, 0.956, 12.48], [0.941, 4.079, 14.589], [5.6, 2.324, 10.735], [7.151, 0.452, 10.021], [4.228, 0.771, 6.346], [3.615, 0.023, 8.701], [0.568, 5.28, 10.011], [8.544, 1.323, 6.462], [1.654, 8.799, 6.967], [7.317, 7.693, 6.444], [6.32, 3.353, 6.499], [8.445, 3.914, 11.181], [7.433, 3.89, 9.925], [10.498, 6.438, 8.888], [6.641, 6.366, 11.294], [9.736, 4.899, 10.932], [3.289, 8.769, 6.798], [4.272, 9.977, 7.316], [6.343, 8.525, 10.359], [3.351, 2.146, 12.171], [6.964, 9.746, 14.915], [1.027, 1.058, 6.178], [5.914, 3.368, 9.528], [3.034, 5.487, 8.363], [7.516, 4.254, 12.586], [7.544, 6.204, 7.086], [8.849, 7.71, 10.554], [8.376, 9.32, 8.327], [8.494, 4.411, 15.41], [0.166, 9.588, 15.157], [3.107, 3.1, 7.473], [0.102, 6.146, 7.308], [7.594, 2.522, 5.914], [7.888, 10.376, 6.047], [0.646, 8.818, 11.641], [9.104, 5.886, 6.779], [1.35, 9.315, 8.508], [4.852, 1.758, 12.018], [9.688, 10.329, 10.255], [2.024, 5.655, 10.716], [2.081, 4.222, 8.008], [1.308, 1.248, 7.783], [0.946, 4.78, 7.0], [2.177, 1.953, 5.4], [4.835, 8.1, 12.509], [8.712, 1.345, 8.107], [6.67, 9.945, 11.167], [7.343, 9.203, 7.047], [6.665, 4.953, 6.506], [7.901, 1.611, 14.056], [1.139, 9.95, 5.92], [5.178, 0.067, 11.765], [3.524, 5.654, 9.887], [8.544, 0.18, 9.231], [5.803, 9.532, 7.438], [6.145, 2.661, 7.977], [0.892, 7.412, 6.658], [7.179, 6.339, 8.665], [9.033, 2.466, 11.592], [1.093, 3.884, 9.278], [1.466, 10.157, 11.729], [2.012, 0.276, 8.895], [4.918, 3.121, 5.662], [2.129, 1.491, 14.448], [10.025, 1.533, 5.818], [1.935, 0.501, 10.441], [9.646, 6.903, 16.116], [4.725, 4.454, 9.842], [3.613, 2.255, 6.172], [4.211, 7.008, 10.248], [7.645, 9.811, 12.396], [2.275, 9.413, 21.684], [9.281, 7.742, 22.814], [0.542, 5.305, 21.205], [9.717, 3.925, 14.477], [9.283, 2.458, 20.628], [9.808, 1.894, 13.25], [9.291, 4.316, 21.711], [3.968, 3.997, 18.013], [5.841, 6.92, 18.567], [7.532, 6.497, 22.942], [7.633, 6.133, 19.328], [7.488, 0.907, 20.412], [5.779, 1.35, 22.388], [2.101, 7.522, 16.723], [7.39, 1.45, 16.858], [6.913, 8.606, 19.111], [4.257, 2.736, 16.511], [9.029, 7.532, 17.421], [4.022, 0.014, 22.221], [7.523, 0.014, 22.232], [5.779, 7.75, 22.807], [6.428, 7.258, 16.624], [4.037, 3.478, 20.042], [10.432, -0.137, 16.566], [2.399, 0.054, 17.592], [4.034, 8.936, 23.524], [2.826, 9.941, 12.702], [9.282, 1.346, 22.404], [0.491, 10.288, 18.449], [2.613, 1.676, 16.321], [3.463, 9.048, 16.471], [4.042, 5.309, 21.204], [5.906, 4.659, 17.887], [2.281, 1.35, 22.386], [2.136, 2.714, 18.364], [2.27, 6.843, 21.007], [7.381, 3.195, 17.934], [3.993, 1.06, 20.49], [5.91, 1.892, 18.738], [4.706, 8.223, 15.16], [2.314, 2.386, 20.602], [5.792, 4.322, 21.701], [0.541, 3.404, 20.253], [0.521, 0.012, 22.231], [5.772, 6.842, 21.001], [4.031, 6.495, 22.944], [1.838, 5.372, 14.707], [0.527, 8.932, 23.532], [4.031, 0.301, 15.284], [6.997, 0.074, 18.419], [7.521, 8.935, 23.532], [4.041, 5.848, 19.25], [2.291, 4.32, 21.702], [0.532, 6.491, 22.951], [7.512, 3.459, 20.065], [7.547, 5.306, 21.204], [0.606, 0.861, 20.303], [0.21, 5.764, 16.526], [2.459, 5.182, 17.418], [5.781, 9.415, 21.672], [6.104, 0.972, 15.291], [0.674, 8.44, 19.064], [0.427, 4.005, 17.913], [8.882, 7.952, 19.267], [5.72, 2.38, 20.689], [2.278, 7.745, 22.812], [5.671, 9.917, 17.012], [0.625, 5.659, 19.188], [9.413, 2.518, 18.591], [9.284, 6.839, 21.006], [9.275, 9.409, 21.686], [2.289, 6.997, 18.677], [8.969, 9.991, 18.759], [7.07, 3.757, 15.158], [6.079, 8.75, 15.916], [9.69, 10.361, 14.106], [8.408, 6.072, 15.31], [8.898, 4.18, 16.965], [6.788, 5.682, 12.652], [2.045, 2.073, 12.937], [9.868, 8.861, 10.763], [5.629, 2.113, 13.458], [4.032, 8.103, 18.271], [10.15, 8.035, 15.126], [1.802, 9.528, 15.023], [2.724, 0.043, 14.19], [1.084, 3.215, 16.049], [6.198, 6.357, 13.959], [7.007, 2.976, 13.645], [8.067, 10.211, 13.796], [5.141, 7.512, 13.846], [1.78, 6.049, 16.108], [5.308, 7.424, 11.169], [1.029, 3.272, 13.203], [6.818, 6.48, 15.338], [4.187, 9.427, 12.284]]}, "run_times": ["melt and quench of 2 cells with the learned potential PET-MAD, 64 runs (168 atoms): 2,757 to 4,748 s each on 4 vCPUs (AMD EPYC, Intel Xeon).", "r²SCAN relaxation, 128 runs (168 atoms): 110 to 756 s each on 16 vCPUs (AMD EPYC, Intel Xeon).", "HSE06 single point, 4 runs (168 atoms): 396 to 638 s each on 16 vCPUs (AMD EPYC, Intel Xeon)."]}